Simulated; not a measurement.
{"formula": "La2Y3Sn2", "space_group": "C2/m", "property": "Bader charges", "method": {"name": "r²SCAN, with Bader's analysis of the density", "program": "our DFT code", "known_error": "In our tests on over 100 crystals, our DFT code's and VASP's mean charges of an element differed by 0.01 e in the median, and by about 0.3 e at most, in perchlorates, where our DFT code's match a calculation with all the electrons."}, "notes": ["Sites are numbered by element in the order of the structure's list, and are given only where an element's atoms differ by 0.05 e or more.", "A Bader charge is not an oxidation state: in a salt it's usually smaller, and in an alloy it also counts how the atoms share the space.", "Our own script averages the atoms' charges, and gives any maximum of the density on a bond between two like atoms of a non-metal or metalloid to those atoms.", "Electrons between the atoms, as in an electride, count as an atom's unless the density has a maximum there.", "The values leave out spin–orbit coupling.", "The remaining notes are on the crystal's structure and ground state.", "r²SCAN can give a metal moments that are too large, or that the real one lacks, and can choose the wrong order."], "values": {"mean_charges_e": {"La": 1.02, "Y": 0.89, "Sn": -2.36}, "charges_of_unlike_sites_e": {"Y1": 1.0, "Y2": 0.84}, "mean_basin_volumes_Å3": {"La": 31.1, "Y": 26.7, "Sn": 45.1}}, "structure": {"cell": {"a": 12.574, "b": 4.48, "c": 8.966, "beta": 112.98}, "sites": [["La", "4i", 0.3532, 0, 0.197], ["Y", "2a", 0, 0, 0], ["Y", "4i", 0.1241, 0, 0.4428], ["Sn", "4i", 0.3402, 0, 0.785]], "relaxed_in": "r²SCAN", "starting_structure": "a calculated one from the Alexandria database"}, "ground_state": {"method": "r²SCAN", "program": "our DFT code", "energy_above_hull_meV_per_atom": 45, "magnetic_order": "antiferromagnetic"}, "run_times": {"this_property": ["Our DFT code, r²SCAN single point with Bader charges (14 atoms, 225 k-points, spin-polarised): 5.6 min on 16 vCPUs (AMD EPYC)."]}}